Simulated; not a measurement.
{"formula": "SrTi(BO3)2", "space_group": "R-3", "property": "phonon spectrum", "method": {"name": "harmonic phonons by finite displacements in r²SCAN", "program": "The DFT code for the forces and phonopy 4.13 for the interpolation, with our own scripts for the force constants and sums", "known_error": "In our tests of r²SCAN on insulators without moments, the highest optical frequency at Γ, without any longitudinal shift, was typically 1.3% from the measured one (91 crystals) and the entropy at 298 K 1.2% (62), with nine in ten within about 6 and 4%, but one soft polar mode was 30% too low."}, "notes": ["The force constants are from frozen waves at 4 distinct wavevectors, on a superlattice that is at least 9 Å across.", "The LO–TO splitting is from Born charges and ε∞ found by perturbation theory with r²SCAN.", "The optical frequencies at Γ are without the shift of the longitudinal modes.", "On a superlattice under 10 Å across the displacements may be off by 5% or more, since it has few of the long waves on which they rest.", "The sums over the modes are given whether or not the crystal survives to each temperature, and leave out anharmonicity and thermal expansion.", "An instability between the calculated wavevectors could be missed, as could a weak one to a uniform strain.", "The Debye temperature is that of a Debye spectrum with the same mean frequency, and can lie far from the usual one, which rests on the sound waves.", "The dispersion's lines are in the reciprocal axes of the conventional cell, and run from Γ up to the wave that doubles the primitive cell. A point with * is interpolated, which is least sure for the lowest branches, and can make a real mode imaginary. At ζ = 0 the longitudinal modes have their shift for that direction. On a superlattice under 10 Å across, a low mode with * can be off by half or more, as one was in our test of HfVGe.", "Wavevectors q are in the reciprocal axes of the conventional cell.", "The remaining notes are on the crystal's structure and ground state.", "In a wide-gap oxide of Ti, V, Nb, Ta, Mo or W, the gap in r²SCAN is typically 0 to 15% below the measured edge of absorption, by our tests."], "structure": {"cell": {"a": 4.916, "c": 16.144}, "sites": [["Sr", "3a", 0, 0, 0], ["Ti", "3b", 0, 0, 0.5], ["B", "6c", 0, 0, 0.2352], ["O", "18f", 0.026, 0.4291, 0.9045]], "relaxed_in": "r²SCAN", "starting_structure": "a calculated one, made by putting other elements into a structure from the Materials Project or the Crystallography Open Database and relaxing it with the learned potential PET-OMat"}, "values": {"has_imaginary_modes": false, "highest_frequency_cm-1": 1401, "optical_frequencies_at_gamma_cm-1": [126, 126, 131, 178, 178, 238, 265, 265, 267, 320, 320, 387, 387, 411, 424, 615, 615, 627, 627, 712, 739, 981, 1004, 1211, 1211, 1230, 1230], "highest_longitudinal_frequency_at_gamma_cm-1": 1400, "frequencies_at_zone_boundary_cm-1": {"q = (0, 1/2, 1)": [54, 94, 111, 120, 153, 182, 206, 227, 247, 269, 291, 297, 333, 354, 355, 371, 437, 440, 599, 606, 628, 659, 723, 726, 981, 983, 1222, 1230, 1239, 1384], "q = (1/2, 0, 1/2)": [80, 84, 116, 123, 171, 183, 210, 229, 240, 276, 293, 299, 327, 339, 359, 369, 425, 435, 602, 607, 642, 651, 721, 724, 981, 982, 1224, 1229, 1249, 1386], "q = (0, 0, 3/2)": [82, 82, 84, 84, 141, 154, 165, 165, 225, 270, 284, 284, 345, 345, 361, 361, 425, 485, 620, 620, 624, 624, 746, 766, 993, 1006, 1218, 1218, 1224, 1224]}, "dispersion_cm-1": {"(ζ, 0, 0)": {"ζ = 0": [0, 0, 0, 126, 131, 134, 178, 178, 238, 265, 265, 267, 320, 387, 387, 411, 424, 505, 615, 627, 627, 642, 712, 739, 981, 1004, 1211, 1230, 1230, 1400], "ζ = 3/4*": [69, 90, 108, 119, 145, 164, 195, 201, 220, 279, 283, 302, 336, 359, 366, 396, 411, 449, 603, 615, 628, 649, 731, 737, 976, 990, 1219, 1229, 1250, 1327], "ζ = 3/2": [54, 94, 111, 120, 153, 182, 206, 227, 247, 269, 291, 297, 333, 354, 355, 371, 437, 440, 599, 606, 628, 659, 723, 726, 981, 983, 1222, 1230, 1239, 1384]}, "(ζ, ζ, 0)": {"ζ = 0": [0, 0, 0, 126, 131, 134, 178, 178, 238, 265, 265, 267, 320, 387, 387, 411, 424, 505, 615, 627, 627, 642, 712, 739, 981, 1004, 1211, 1230, 1230, 1400], "ζ = 1/3*": [90, 95, 117, 136, 185, 189, 225, 246, 251, 265, 267, 279, 336, 353, 357, 390, 397, 423, 599, 616, 623, 661, 723, 723, 978, 979, 1223, 1246, 1261, 1364], "ζ = 1/2": [54, 94, 111, 120, 153, 182, 206, 227, 247, 269, 291, 297, 333, 354, 355, 371, 437, 440, 599, 606, 628, 659, 723, 726, 981, 983, 1222, 1230, 1239, 1384]}, "(0, 0, ζ)": {"ζ = 0": [0, 0, 0, 126, 126, 178, 178, 178, 238, 265, 265, 280, 320, 320, 387, 387, 424, 491, 615, 615, 627, 627, 739, 771, 995, 1004, 1211, 1211, 1230, 1230], "ζ = 3/4*": [47, 47, 84, 112, 112, 170, 170, 173, 233, 274, 276, 276, 328, 328, 378, 378, 425, 488, 617, 617, 626, 626, 742, 769, 994, 1005, 1214, 1214, 1228, 1228], "ζ = 3/2": [82, 82, 84, 84, 141, 154, 165, 165, 225, 270, 284, 284, 345, 345, 361, 361, 425, 485, 620, 620, 624, 624, 746, 766, 993, 1006, 1218, 1218, 1224, 1224]}}, "density_of_states": {"bin_width_cm-1": 100, "percent_of_modes": [7, 15, 17, 15, 6, 1, 12, 7, 0, 7, 0, 0, 10, 3, 0]}, "mean_frequency_cm-1": 517, "mean_frequency_by_element_cm-1": {"Sr": 120, "Ti": 313, "B": 891, "O": 492}, "debye_temperature_of_the_mean_frequency_K": 991, "widest_gap_cm-1": 205, "branch_groups": [{"branches": 18, "range_cm-1": [0, 505], "kinetic_energy_percent": {"O": 61, "Sr": 17, "Ti": 16}}, {"branches": 4, "range_cm-1": [591, 662], "kinetic_energy_percent": {"O": 87, "B": 10}}, {"branches": 2, "range_cm-1": [712, 771], "kinetic_energy_percent": {"B": 72, "O": 27}}, {"branches": 2, "range_cm-1": [974, 1006], "kinetic_energy_percent": {"O": 98}}, {"branches": 4, "range_cm-1": [1211, 1401], "kinetic_energy_percent": {"B": 73, "O": 26}}], "zero_point_energy_meV_per_atom": 96.1, "vibrational_free_energy_meV_per_atom": {"50 K": 96, "100 K": 95, "200 K": 87, "298 K": 74, "600 K": 1, "1000 K": -145}, "vibrational_entropy_J_per_K_mol_atoms": {"50 K": 1.0, "100 K": 4.0, "200 K": 10.4, "298 K": 16.1, "600 K": 29.2, "1000 K": 40.6}, "isochoric_heat_capacity_J_per_K_mol_atoms": {"50 K": 2.4, "100 K": 6.5, "200 K": 12.4, "298 K": 15.9, "600 K": 21.2, "1000 K": 23.4}, "isochoric_specific_heat_at_298_K_J_per_g_K": 0.63, "mean_on_site_force_constant_N_per_m": {"Sr": 95, "Ti": 355, "B": 606, "O": 324}, "rms_displacement_along_one_axis_at_298_K_Å": {"Sr": 0.094, "Ti": 0.07, "B": 0.076, "O": 0.092}, "rms_displacement_along_one_axis_at_0_K_Å": {"Sr": 0.043, "Ti": 0.039, "B": 0.052, "O": 0.058}, "rms_displacement_by_axis_at_298_K_Å": {"Sr": {"c": 0.087, "perpendicular to c": 0.097}, "Ti": {"c": 0.081, "perpendicular to c": 0.064}, "B": {"c": 0.085, "perpendicular to c": 0.071}, "O": {"c": 0.107, "perpendicular to c": 0.083}}}, "ground_state": {"method": "r²SCAN", "program": "dft", "energy_above_hull_meV_per_atom": 8, "magnetic_order": "none"}, "notes_on_the_results": {"notes": ["The zone's boundary is listed only where a wave doubles the cell. The softest mode there has 63% of its kinetic energy on Sr and 24% on O, and moves the atoms mostly perpendicular to c. Sr moves furthest."]}, "run_times": {"this_property": ["r²SCAN single point, 13 runs (10 atoms, 200 k-points): 7 to 18 s each on 4 vCPUs (AMD EPYC), summing to 3.5 min.", "r²SCAN single point, 38 runs (20 atoms, 100 k-points): 8 to 14 s each on 16 vCPUs (AMD EPYC), summing to 6.8 min.", "r²SCAN DFPT permittivity and Born charges with their ground state (10 atoms, 98 k-points, further k-points of its own for the field's response): 7 s on 16 vCPUs (AMD EPYC).", "phonopy, phonon spectrum and thermal properties from given force constants (10 atoms): 5 s on 4 vCPUs (AMD EPYC).", "phonopy, phonon density of states from given force constants (10 atoms): 4 s on 4 vCPUs (AMD EPYC).", "phonopy, phonon dispersion from given force constants (10 atoms): 2 s on 4 vCPUs (AMD EPYC).", "Together these used 2.1 vCPU-hours."]}}